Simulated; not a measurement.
{"formula": "BiAmV2O8", "space_group": "I-4m2", "property": "band gap", "method": {"name": "HSE06, without phonons or spin–orbit coupling", "program": "our DFT code", "known_error": "We have no test on such magnets, and in our tests on four magnetic dioxides of actinides HSE06 missed the measured gap by 0.3 eV on average."}, "notes": ["Whether the gap is direct is judged in the zone of the magnetic cell, which is twice as large as the crystal's primitive cell and folds its bands.", "With americium this gap may depend on the code: in our one test, of its diiodide, VASP's was 0.4 eV narrower than our DFT code's.", "Spin–orbit coupling, which is left out, may narrow this gap.", "In our tests on 266 insulators with bismuth, it took 0.45 eV off the gap in the median, and up to 1.7.", "HSE06 with spin–orbit coupling isn't set up here for magnets.", "The remaining notes are on the crystal's structure and ground state.", "Nearly all the compounds of Am from which the hull is built are copies of like elements' compounds, so a missing competing phase is likelier than usual.", "A partly filled 5f shell has several states in r²SCAN, and a calculation can end in one that is up to 0.1 eV per atom above the lowest, with another gap and another ranking of the magnetic orders. In our tests against measurement, r²SCAN bound trivalent americium too weakly, by about 0.8 eV for each Am atom, and tetravalent by 0.4. So it can make americium divalent where it really isn't.", "The ground state's moments on americium are the spins alone, without the orbital moments that spin–orbit coupling brings. In trivalent americium, the usual kind, the orbital moment cancels the spin, so americium may really have no moment.", "r²SCAN puts the filled 5f levels of americium too high and the empty ones too low, so the real gap may be much wider than r²SCAN's, as it was by 1.5 to 2 eV in our tests of three dioxides.", "The ground state's two gaps alone don't show whether spin–orbit coupling has inverted the bands.", "r²SCAN can choose the wrong magnetic order, or give one to a crystal that really has none."], "values": {"band_gap_eV": 3.25, "gap_type": "indirect", "least_direct_gap_eV": 3.36, "band_gap_with_spin_orbit_eV": null}, "structure": {"cell": {"a": 7.306, "c": 6.426}, "sites": [["Bi", "2a", 0, 0, 0], ["Am", "2c", 0, 0.5, 0.25], ["V", "2b", 0, 0, 0.5], ["V", "2d", 0, 0.5, 0.75], ["O", "8i", 0.1809, 0, 0.6702], ["O", "8i", 0.3196, 0, 0.0801]], "relaxed_in": "r²SCAN", "starting_structure": "a guess, made by putting other elements into another crystal's structure, with its cell estimated from like compounds, by learned potentials and a fit to DFT's volumes"}, "ground_state": {"method": "r²SCAN", "program": "our DFT code", "energy_above_hull_meV_per_atom": 1, "band_gap_eV": 0.65, "band_gap_with_spin_orbit_eV": 0.4, "magnetic_order": "antiferromagnetic"}, "run_times": {"this_property": ["Our DFT code, HSE06 single point with band energies, 2 runs (24 atoms, 24 k-points, bands at 3 k-points, spin-polarised): 7.2 to 9.0 min each on 16 vCPUs (Intel Xeon).", "Our DFT code, PBEsol+U single point, 2 runs (24 atoms, 12 k-points, spin-polarised): 52 to 57 s each on 4 vCPUs (Intel Xeon).", "Our DFT code, PBEsol+U search for the lowest filling of the orbitals (24 atoms, 12 k-points, spin-polarised, light settings): 3.9 min on 4 vCPUs (Intel Xeon).", "Together these used 4.7 vCPU-hours."]}}